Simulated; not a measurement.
{"formula": "Na3PdCr2Se6", "space_group": "C2/m", "property": "relaxed structure and formation energy", "method": {"name": "r²SCAN", "program": "dft", "known_error": "On compounds other than oxides and halides in our tests, it missed measured formation enthalpies by 0.06 eV per atom and volumes by 1.6% on average. Its competing phases and elements may have used any of our builds. Put on one zero, their energies agreed within 0.13 meV per atom in nine of ten, but about one magnetic run in fifty ended in another state."}, "notes": ["A learned potential took the relaxation's first steps, and DFT finished it. No distortion of lower symmetry was looked for, except any that an order of spins or orbitals brings, so the crystal may be unstable against one.", "The hull is built from a list of measured and predicted phases of these elements, in the same method. Most of those were relaxed by a learned potential and then loosely by DFT, which in a few left the potential's cell as it was.", "In our tests the cohesive energies of 22 transition metals missed by 0.4 eV per atom on average, and a compound carries its elements' errors in proportion.", "A label such as Na1 counts that element's sites, in the structure's order.", "Our list of phases has no other structure of this formula, so none was compared.", "r²SCAN can choose the wrong magnetic order, or give one to a crystal that really has none."], "caution": "Some of these results are doubtful; see the notes after them.", "values": {"formation_energy_eV_per_atom": -0.932, "energy_above_hull_meV_per_atom": 44, "cohesive_energy_eV_per_atom": 3.39, "band_gap_eV": 0.16, "gap_is_direct": false, "least_direct_gap_eV": 0.21, "density_g_per_cm3": 4.98, "volume_Å3_per_atom": 20.94, "magnetic_order": "ferrimagnetic", "kind_of_order_is_decided_in_this_method": true, "net_moment_μB_per_formula_unit": 5.0, "dimensions_of_bonding": 3, "is_polar": false, "nearest_neighbours_Å": {"Pd–Se": 2.54, "Cr–Se": 2.55, "Na–Se": 2.96}, "neighbours": {"Na1": "6 Se at 2.98 Å [NaSe₆ octahedron, angles 79 to 101°]", "Na2": "6 Se (4 at 2.96 and 2 at 2.97 Å) [NaSe₆ octahedron, angles 78 to 103°]", "Pd": "6 Se (2 at 2.54 and 4 at 2.63 Å) [PdSe₆ octahedron, angles 85 to 95°]", "Cr": "6 Se (2 at 2.55, 2 at 2.57 and 2 at 2.58 Å) [CrSe₆ octahedron, angles 84 to 95°]", "Se1": "1 Pd at 2.54 Å, 2 Cr at 2.58 Å and 3 Na (2 at 2.97 and 1 at 2.98 Å)", "Se2": "2 Cr at 2.55 and 2.57 Å, 1 Pd at 2.63 Å and 3 Na (2 at 2.96 and 1 at 2.98 Å)"}, "shortest_distances_of_other_pairs_Å": {"Na–Na": 3.72, "Cr–Cr": 3.77, "Pd–Cr": 3.78, "Na–Pd": 4.0}, "lowest_mixture_of_other_formulas": [{"formula": "NaCrSe2", "space_group": "R-3m", "share_of_atoms": 0.667, "formation_energy_eV_per_atom": -1.105, "structure_is_from": "the Materials Project"}, {"formula": "Na2PdSe2", "space_group": "Cmc2_1", "share_of_atoms": 0.208, "formation_energy_eV_per_atom": -0.953, "structure_is_from": "the Materials Project"}, {"formula": "PdSe2", "space_group": "Pbca", "share_of_atoms": 0.125, "formation_energy_eV_per_atom": -0.325, "structure_is_from": "the Materials Project"}], "energy_above_that_mixture_meV_per_atom": 44}, "structure": {"cell": {"a": 6.524, "b": 11.415, "c": 7.08, "beta": 107.61}, "sites": [["Na", "2a", 0, 0, 0], ["Na", "4g", 0, 0.3371, 0], ["Pd", "2d", 0, 0.5, 0.5], ["Cr", "4h", 0, 0.1676, 0.5], ["Se", "4i", 0.2331, 0, 0.6973], ["Se", "8j", 0.2391, 0.3299, 0.7046]], "relaxed_in": "r²SCAN", "before_relaxation": {"source": "a calculated one from the Alexandria database", "space_group": "C2/m", "cell": {"a": 6.597, "b": 11.427, "c": 7.15, "beta": 108.05}, "sites": [["Na", "2a", 0, 0, 0], ["Na", "4g", 0, 0.3372, 0], ["Pd", "2d", 0, 0.5, 0.5], ["Cr", "4h", 0, 0.1667, 0.5], ["Se", "4i", 0.2268, 0, 0.6982], ["Se", "8j", 0.2358, 0.3305, 0.6987]]}}, "notes_on_the_results": {"notes": ["Through its 6 Se, each Na shares edges with 6 Na, 2 Pd and 4 Cr, and corners with 2 Pd and 4 Cr. Through its 6 Se, Pd shares edges with 6 Na and 6 Cr, and corners with 6 Na. Through its 6 Se, Cr shares edges with 6 Na, 3 Pd and 3 Cr, and corners with 6 Na.", "The formation energy is relative to bcc Na, fcc Pd (ferromagnetic in r²SCAN, unlike the real metal; the moments lower that metal by about 10 meV per Pd atom), antiferromagnetic bcc Cr and trigonal Se.", "A distortion to a lower symmetry strains the crystal by up to 1.1% and shifts atoms by up to 0.07 Å, which is averaged out in the structure that is given. Before that averaging, Pd has 6 Se (4 at 2.54 and 2 at 2.73 Å); Cr has 6 Se at 2.54 to 2.60 Å.", "The band gap runs from the top of the valence bands at a point near k = (0.19, 0.8, −0.2) in the minority spin to the bottom of the conduction bands at a point near k = (0.25, 0.75, 0.24) in the other. The least direct gap within one spin lies at a point near k = (0.13, 0.63, −0.25). Here k is in the reciprocal axes of the conventional cell.", "Calculated moments can open a gap as narrow as this crystal's in one that is really a metal, as r²SCAN's do in TaSe₂, though a real gap may also be wider."]}, "run_times": {"relaxation_and_ground_state": ["The learned potential PET-OMat, first guess at the structure, which DFT may not use (12 atoms): 6 s on 4 vCPUs (Intel Xeon).", "r²SCAN single point, 2 runs (12 atoms): 17 s (180 k-points, light settings) and 28 s (36 k-points, spin-polarised) on 4 vCPUs (Intel Xeon).", "r²SCAN single point, 31 runs (spin-polarised): from 15 s (12 atoms, 180 k-points, light settings) to 3.0 min (24 atoms, 216 k-points) on 16 vCPUs (Intel Xeon), summing to 25 min.", "r²SCAN relaxation, 6 runs (spin-polarised): from 31 s (12 atoms, 160 k-points, 5 steps) to 87 s (24 atoms, 90 k-points, 5 steps) on 16 vCPUs (Intel Xeon), summing to 5.8 min.", "r²SCAN single point with band energies, 3 runs (12 atoms, 180 k-points, spin-polarised): from 29 s (bands at 30 k-points) to 66 s (bands at 261 k-points) on 16 vCPUs (Intel Xeon), summing to 2.4 min.", "Together these used 8.9 vCPU-hours."]}}